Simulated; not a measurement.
{"formula": "AuSn5As4", "space_group": "I4/mmm", "property": "Bader charges", "method": {"name": "r²SCAN, with Bader's analysis of the density", "program": "our DFT code", "known_error": "In our tests on over 100 crystals, our DFT code's and VASP's mean charges of an element differed by 0.01 e in the median, and by about 0.3 e at most, in perchlorates, where our DFT code's match a calculation with all the electrons."}, "notes": ["A Bader charge is not an oxidation state: in a salt it's usually smaller, and in an alloy it also counts how the atoms share the space.", "Our own script averages the atoms' charges, and gives any maximum of the density on a bond between two like atoms of a non-metal or metalloid to those atoms.", "Electrons between the atoms, as in an electride, count as an atom's unless the density has a maximum there.", "The values leave out spin–orbit coupling."], "structure": {"cell": {"a": 4.053, "c": 28.767}, "sites": [["Au", "2a", 0, 0, 0], ["Sn", "2b", 0, 0, 0.5], ["Sn", "4e", 0, 0, 0.0996], ["Sn", "4e", 0, 0, 0.3002], ["As", "4e", 0, 0, 0.1991], ["As", "4e", 0, 0, 0.3988]], "relaxed_in": "r²SCAN", "starting_structure": "a calculated one from the Alexandria database"}, "values": {"mean_charges_e": {"Au": -0.76, "Sn": 0.74, "As": -0.74}, "mean_basin_volumes_Å3": {"Au": 26.3, "Sn": 21.6, "As": 25.5}}, "ground_state": {"method": "r²SCAN", "program": "our DFT code", "energy_above_hull_meV_per_atom": 37, "magnetic_order": "none"}, "run_times": {"this_property": ["Our DFT code, r²SCAN single point with Bader charges (10 atoms, 400 k-points): 24 s on 4 vCPUs (AMD EPYC)."]}}